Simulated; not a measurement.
{"formula": "Sr2CaMoO6", "space_group": "P2_1/c", "property": "point defect", "of": {"defect": "Co on Mo's site"}, "method": {"name": "DD-RSH-CAM supercell at one k-point, with the atoms held where r²SCAN left them after a search in PBEsol, and corrected for its size", "program": "VASP 6.6.1, with our DFT code for the band gap and the permittivities, and pydefect 0.10.1 for the correction", "known_error": "Only four levels of V to Ni in semiconductors were checked, which were 0.5 eV from measured ones on average and up to 1.2."}, "notes": ["Charges from +1 to −3 were calculated, in a supercell of 80 atoms whose images lie 11.5 Å apart. There, at one mean-value k-point, away from Γ, VASP relaxed 23 defect structures with PBEsol, and then, with r²SCAN, the best at each charge that the defect held. A relaxation stops, often at its first step in the second functional, once it is predicted to gain under 4 meV more in the first or 8 meV in the second, and that gain is counted. One that runs out of steps may have up to 50 meV left. The size correction (after Kumagai and Oba) uses a static permittivity of 21 to 25 by axis.", "VASP then ran DD-RSH-CAM on five of the defect's structures and on the perfect cell, with the atoms held. Those are the states that were stable in r²SCAN or might become so, with any other spin that lay lowest in PBEsol but that neither of the two could hold, and the hybrid hasn't tested any other charge. The valence-band top is the perfect cell's highest level, moved by r²SCAN's step from its k-point to the true top, and the gap of 5.0 eV is DD-RSH-CAM's by our DFT code. DD-RSH-CAM's share of exact exchange falls from 100% at short range to 23% at long range, which is the inverse of the crystal's electronic permittivity, and is half way between at 0.3 Å. Where a band edge is made of d levels whose shell isn't full, DD-RSH-CAM's gap can be far too wide: by 1 to 3 eV in the monoxides from MnO to NiO (Liu et al., 2020, J. Phys.: Condens. Matter 32, 015502). In our tests it is 0.7 eV too wide in TiO₂, whose shell is empty, and in LiCoO₂, whose cobalt has no moment, it is 6.5 eV where HSE06 gives 4.2.", "The remaining notes are on the crystal's structure and ground state.", "The gap in r²SCAN is typically 20 to 30% too narrow, by our tests."], "caution": "Some of these results are doubtful; see the notes after them.", "values": {"stable_charges": null, "transition_levels": null}, "structure": {"cell": {"a": 5.749, "b": 5.871, "c": 9.979, "beta": 124.98}, "sites": [["Sr", "4e", 0.2583, 0.044, 0.7486], ["Ca", "2a", 0, 0, 0], ["Mo", "2d", 0.5, 0, 0.5], ["O", "4e", 0.191, 0.0268, 0.2733], ["O", "4e", 0.2714, 0.687, 0.04], ["O", "4e", 0.3644, 0.2322, 0.0475]], "relaxed_in": "r²SCAN", "starting_structure": "a measured one from the Crystallography Open Database"}, "ground_state": {"method": "r²SCAN", "program": "our DFT code", "energy_above_hull_meV_per_atom": 0, "magnetic_order": "none"}, "notes_on_the_results": {"notes": ["Its levels in DD-RSH-CAM aren't settled, since not every run finished soundly.", "Counting from the valence-band top, the study from r²SCAN's energies, in HSE06's gap of 3.8 eV, has (+1/0) at 0.99 eV; (0/−1) at 1.32 eV; (−1/−2) at 2.18 eV; (−2/−3) at 3.21 eV. That puts (+1/0) 2.80 eV, (0/−1) 2.46 eV, (−1/−2) 1.60 eV and (−2/−3) 0.57 eV below HSE06's conduction-band bottom.", "These further numbers aren't settled. By DD-RSH-CAM's own states, at +1, −1, −2 and −3, (+1/−1) lies 2.11 eV above the valence-band top, (−1/−2) lies 2.34 eV below the conduction-band bottom and (−2/−3) lies 1.63 eV below the conduction-band bottom."]}, "run_times": {"this_property": ["Our DFT code, r²SCAN DFPT permittivity and Born charges with their ground state (20 atoms, 60 k-points, further k-points of its own for the field's response): 25 s on 16 vCPUs (AMD EPYC).", "Our DFT code, RPA@r²SCAN dielectric matrix at one q-point with its ground state (20 atoms, 2 k-points, 1,151 empty bands, 150 eV screening cutoff): 25 s on 16 vCPUs (AMD EPYC).", "Our DFT code, DD-RSH-CAM single point (20 atoms, 36 k-points): 85 s on 16 vCPUs (AMD EPYC).", "Our DFT code, DD-RSH-CAM's screened stand-in single point with band energies (20 atoms, 36 k-points, bands at 6 k-points): 2.9 min on 16 vCPUs (AMD EPYC).", "Our DFT code, r²SCAN single point (20 atoms, 36 k-points): 19 s on 4 vCPUs (AMD EPYC).", "Our DFT code, HSE06 single point with band energies (20 atoms, 36 k-points, bands at 6 k-points): 3.0 min on 16 vCPUs (AMD EPYC).", "Our DFT code, r²SCAN single point with band energies (20 atoms, 64 k-points, bands at 4 k-points): 29 s on 4 vCPUs (AMD EPYC).", "Our DFT code, r²SCAN DFPT Γ-point phonons, permittivity and Born charges with their ground state (20 atoms, 60 k-points, further k-points of its own for the field's response): 63 s on 16 vCPUs (AMD EPYC).", "pydefect, finite-size charge corrections, 29 runs: 2 to 3 s each on 4 vCPUs, summing to 65 s.", "Its runs, timed or not, include those on the perfect crystal, and the semilocal search for the defect's structures."]}}